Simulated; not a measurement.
{"film": "amorphous SnO₂", "guest": "Zr", "method": "Plane-wave PAW DFT in our DFT code, at Γ, in fixed periodic cells with one added atom of the guest. Many starts were proposed by a learned potential, and r²SCAN found every structure here, with a cutoff of 330 eV, coarse grids and a held total spin. Energies are single points at those structures, with a free spin and the program's search for lower electronic states, in r²SCAN, r²SCAN+rVV10 and PBEsol at 570 eV, and in HSE06 and DD-PBE0 at 510 eV. (The cutoffs are smooth, and the program's warnings quote their upper ends, 10% higher.) Another method may prefer another site, spin or path than r²SCAN's. DD-PBE0 is PBE0 with 1/ε∞ of exact exchange, here 0.23. A full shell with a wide gap was tested for a magnetic state only in r²SCAN. There is no spin–orbit coupling, and no thermal or zero-point term. A cell's highest filled and lowest empty Kohn–Sham levels are given where they lie at the guest, shifted for its images, which can put them outside the gap.", "cells": "The film is modelled by 6 periodic cells, with no surface, which were chosen from 8 for a low energy and a wide gap. First the learned potential PET-MAD-S 1.6 quenched them from the melt at a median rate of about 60 K/ps, with springs to keep hot anions from pairing. r²SCAN, in an earlier build of our DFT code, then aged each by keeping whichever of over 100 local disturbances lowered it, and r²SCAN+rVV10 relaxed it to zero stress. This record uses 2 of them.", "check_against_measurements": "We found no measured energy of solution or charge level to check these against. Ten ions' bonds in silica, two silicate glasses and As₂Se₃ were a mean of 3.7% from those in X-ray absorption, and mostly too long, which missed our mark of 3%. The measured ions have compensating charges nearby, which these lack, and six are in a glass of another composition.", "known_errors": "Cells scatter by a median 0.14 eV, and in 10 trials another seed's first search moved the stablest energy by a mean of 0.15 eV (each about 6% of a typical one), and at worst by 0.65 eV. In cells four times as large, 9 energies at charge +1 moved by a mean of 0.02 eV (about 1%), 16 at +2 by 0.10 eV (2%), and 10 at higher charges by 0.25 eV (5%), and at worst by 0.53 eV. About a tenth of charged sites have a potential that is centred away from the guest, and can be further off. VASP's r²SCAN, at the same structures, differed from 21 energies of solution by a mean of 0.04 eV (1.5%). A search twice as hard found a site over 0.1 eV lower for 16 of 81 charges, and ended that much higher for 3. Real films have rarer and deeper sites, and other defects, than a few small cells do, and their density may differ.", "film_alone": {"atoms_in_a_cell": {"O": 70, "Sn": 35}, "density_g_per_cm3": 6.86, "r²SCAN_permittivity_at_Γ_as_a_median_of_three_cells": {"static": 14.66, "optical": 4.26}, "gap_at_Γ_eV": {"r²SCAN": 1.22, "r²SCAN+rVV10": 1.19, "PBEsol": 0.62, "HSE06": 2.26, "DD-PBE0": 2.8}}, "definitions": "An energy of solution is that of moving one atom from its own crystal (hcp Zr, relaxed in each semilocal method on a dense mesh), or from the vacuum, to the lowest site found in a cell. Any electrons go to or from the middle of that method's gap. A real contact sets another Fermi level, and each eV higher adds the charge × 1 eV, so a negative energy needn't mean that the metal dissolves. A charge is the whole cell's, and needn't be the guest's oxidation state. Its images are corrected by Kumagai and Oba's scheme. Charges from 0 to +4 were tried. A learned potential relaxed over 100 starts in a cell, in its voids and its bonds, and at each charge r²SCAN relaxed the lowest few and some others. In cell 1 r²SCAN also started from low sites found there for Pt, Sn and Hf. The guest replaces no atom, so a slow reaction with the film could end lower. A charge has values only if r²SCAN leaves no loose electron, hole or spin in the film in at least half of the cells, though the film's own bonds may take up or give a pair of electrons. A level under 0 or over the gap lies in a band. Two of the film's atoms count as bonded up to 0.33 Å over their covalent radii's sum, unless both are Si, Ge, B or P and they share two or more N, O or C neighbours. A bond is listed as broken or made only if their distance also changes by over 0.5 Å, and a metal's contacts with metals, Si or Ge aren't listed.", "stablest_charge_at_mid-gap": {"r²SCAN": "+4", "r²SCAN+rVV10": "+4", "PBEsol": "+4", "HSE06": "+4", "DD-PBE0": "+4"}, "its_mean_energy_of_solution_eV": {"from_its_crystal": {"r²SCAN": -11.59, "r²SCAN+rVV10": -11.79, "PBEsol": -11.19}, "from_the_free_atom": {"r²SCAN": -17.26, "r²SCAN+rVV10": -17.75, "PBEsol": -17.98, "HSE06": -18.79, "DD-PBE0": -18.74}}, "references'_moments_μB": {"the_free_atom": 4.0}, "methods_agree_on": {"the_sign_from_its_crystal": true, "the_sign_from_the_free_atom": true}, "by_charge": {"+4": {"mean_from_its_crystal_eV": {"r²SCAN": -11.59, "r²SCAN+rVV10": -11.79, "PBEsol": -11.19}, "mean_from_the_free_atom_eV": {"r²SCAN": -17.26, "r²SCAN+rVV10": -17.75, "PBEsol": -17.98, "HSE06": -18.79, "DD-PBE0": -18.74}, "r²SCAN_lowest_sites": {"cell 1": {"from_its_crystal_eV": -11.52, "charge_correction_in_that_eV": 1.53, "film's_bonds_changed": {"broken": {"Sn–O": 37}, "made": {"Sn–O": 34}}, "neighbours_Å": "O 2.09, O 2.10, O 2.11, O 2.19, O 2.20, O 2.26, O 2.39, O 2.41", "guest's_Bader_charge_e": 2.73, "cell's_moment_μB": 0, "atoms_within_3.6_Å_of_the_guest_xyz": "O -1.09 -1.36 -1.15; O 1.61 1.20 0.61; O -0.91 1.80 0.60; O 1.69 -1.15 -0.76; O -0.32 1.31 -1.74; O -0.09 0.14 2.26; O -2.20 -0.34 0.86; O 0.08 -2.18 1.04; Sn -2.04 -2.32 0.49; Sn 0.70 2.88 1.54; Sn -2.00 0.98 2.51; O 2.44 -1.33 1.98; Sn -1.25 3.01 -1.02; Sn 0.62 -1.64 2.96; Sn 2.10 -2.67 0.52"}, "cell 2": {"from_its_crystal_eV": -11.66, "charge_correction_in_that_eV": 1.51, "film's_bonds_changed": {"broken": {"Sn–O": 57}, "made": {"Sn–O": 56}}, "neighbours_Å": "O 1.97, O 1.97, O 2.00, O 2.11, O 2.17, O 2.80", "guest's_Bader_charge_e": 2.66, "cell's_moment_μB": 0, "atoms_within_3.6_Å_of_the_guest_xyz": "O -0.93 -0.85 1.51; O -0.17 -1.69 -1.00; O -1.25 1.46 -0.55; O 1.93 0.66 -0.57; O 0.74 1.01 1.77; O 1.75 -1.63 1.45; Sn 2.18 2.14 0.99; Sn 0.78 -0.57 3.08; O -0.83 -0.20 -3.16; O 0.49 2.10 -2.56; Sn -1.61 1.58 -2.55; Sn -2.91 -0.36 1.76; O 2.54 -2.14 -1.04; Sn 0.92 -3.37 -0.67; O -3.13 -1.74 -0.05; Sn 3.43 -1.02 0.35"}}}}, "charges_with_no_value": {"0": "In r²SCAN an electron lies in the film, away from the guest, in most or all of the cells.", "+1": "In r²SCAN an electron lies in the film, away from the guest, in most or all of the cells.", "+2": "In r²SCAN an electron lies in the film, away from the guest, in most or all of the cells.", "+3": "In r²SCAN an electron lies in the film, away from the guest, in most or all of the cells."}, "doubts": ["Some of these results are doubtful; see the notes after them."], "notes_on_the_results": {"doubts": ["At charge +4 in cell 2, the film ends 0.99 eV lower in r²SCAN once the guest is taken out again, and that gain isn't counted."]}, "run_times": ["the guest's starting places, by geometry alone, 2 runs: 6 s each on 4 vCPUs (AMD EPYC 9755).", "relaxations with a learned potential, and not DFT, 20 runs (106 atoms): 5 to 21 s each on one shared H100.", "relaxations at each charge, in r²SCAN at the searches' cutoff, in our DFT code, 2 runs (106 atoms): 67 to 76 s each on one H100.", "relaxations at each charge, in r²SCAN at the searches' cutoff, in our DFT code, 3 runs (106 atoms): 2 to 155 s each on 4 vCPUs (AMD EPYC 9755).", "single points in r²SCAN, then r²SCAN+rVV10, then PBEsol, with the search for lower states, in our DFT code, 4 runs (105 to 106 atoms): 126 to 252 s each on 8 vCPUs (AMD EPYC, AMD EPYC 9755).", "single points in HSE06, then DD-PBE0, with the search for lower states, in our DFT code, 2 runs (105 atoms): 25 to 34 s each on one H200.", "relaxations of the film with the guest taken out, in r²SCAN at the searches' cutoff, in our DFT code, 2 runs (105 atoms): 201 to 274 s each on 4 vCPUs (AMD EPYC 9755).", "single points in r²SCAN, with the search for lower states, in our DFT code, 2 runs (105 atoms): 86 to 91 s each on 8 vCPUs (AMD EPYC 9755).", "single points in HSE06, then DD-PBE0, with the search for lower states, in our DFT code, 2 runs (106 atoms): 15 to 28 s each on one H100.", "the free atom in r²SCAN, in our DFT code (1 atoms): 1,480 s on 8 vCPUs (AMD EPYC 9755).", "the free atom in r²SCAN+rVV10, in our DFT code (1 atoms): 1,393 s on 8 vCPUs (AMD EPYC 9755).", "the free atom in PBEsol, in our DFT code (1 atoms): 1,204 s on 8 vCPUs (AMD EPYC 9755).", "the free atom in HSE06, in our DFT code (1 atoms): 2,988 s on 8 vCPUs (AMD EPYC 9755).", "the free atom in DD-PBE0, in our DFT code (1 atoms): 1,494 s on 8 vCPUs (AMD EPYC 9755).", "the guest's own crystal, relaxed in r²SCAN, in our DFT code (2 atoms): 22 s on 8 vCPUs (AMD EPYC 9755).", "the guest's own crystal, relaxed in r²SCAN+rVV10, in our DFT code (2 atoms): 23 s on 8 vCPUs (AMD EPYC 9755).", "the guest's own crystal, relaxed in PBEsol, in our DFT code (2 atoms): 19 s on 8 vCPUs (AMD EPYC 9755)."]}